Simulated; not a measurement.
{"formula": "Li2TaNbO6", "space_group": "R3", "property": "point defect", "of": {"defect": "F on O's site", "site": ["O", "9b", 0.0456, 0.3437, 0.7814]}, "method": {"name": "r²SCAN supercell at one k-point, searched from several starting structures in PBEsol, relaxed in VASP, given its energies by single points in our DFT code, corrected for its size, and set against HSE06's band edges, with VASP's changes of energy in a larger supercell of 190 atoms", "program": "VASP 6.6.1 for the supercells' structures, with our DFT code for their energies, our DFT code for the band edges and the permittivity, and pydefect 0.10.1 for the correction", "known_error": "Twenty donors' levels were 0.15 eV from measured ones on average, but the seven deeper than 0.1 eV were 0.4 off and the worst 1.4; formation energies were 0.5 eV off for Schottky and Frenkel pairs, nearly all in halides, and a like calculation of neutral oxygen vacancies was 0.8 eV off; those tests had no larger supercell. All those tests but the oxygen vacancies' had VASP's energies for the supercells, and not our DFT code's. The cells weren't relaxed again in our DFT code, which would usually change the energies only slightly. A capture's relaxation and emission peak are more sensitive to that."}, "notes": ["The remaining notes are on the crystal's structure and ground state.", "In a wide-gap oxide of Ti, V, Nb, Ta, Mo or W, the gap in r²SCAN is typically 0 to 15% below the measured edge of absorption, by our tests."], "caution": "Some of these results are doubtful; see the notes after them.", "values": {"host_band_gap_eV": 5.1, "stable_charges": [1, 0], "further_charges_may_be_stable": true, "transition_levels": [{"charges": "+1/0", "above_valence_band_eV": 4.43, "below_conduction_band_eV": 0.67, "kind": "electron localised at the defect"}], "formation_energy_with_fermi_level_at_valence_band_top_eV": {"+1": -3.48, "0": 0.95}, "formation_energy_with_fermi_level_in_mid_gap_eV": -0.93, "growth_for_these_energies": {"favours_the_defect": "most", "chemical_potentials_from_elements_at_0_K_eV": {"F": -4.33, "O": -3.55}, "in_equilibrium_with": ["solid LiTaO₃ from the Materials Project", "solid LiF from the Materials Project", "solid LiNb₃O₈ from the Materials Project", "solid LiNbO₂ from the Materials Project"]}, "unpaired_electrons": {"+1": 0, "0": 1}, "capture_of_a_carrier": {"charge_before": 0, "captures": "hole", "zero_phonon_line_eV": 4.43, "relaxation_energy_eV": 0.75, "mean_phonon_energy_meV": 93, "huang_rhys_factor": 8.1, "classical_barrier_to_nonradiative_capture_eV": 4.54, "emission_peak_if_radiative_eV": 3.68, "emission_width_at_300_K_eV": 0.64}}, "structure": {"cell": {"a": 5.136, "c": 13.84}, "sites": [["Li", "3a", 0, 0, 0], ["Li", "3a", 0, 0, 0.4965], ["Ta", "3a", 0, 0, 0.7152], ["Nb", "3a", 0, 0, 0.2159], ["O", "9b", 0.0456, 0.3437, 0.7814], ["O", "9b", 0.0466, 0.7029, 0.2817]], "relaxed_in": "r²SCAN", "starting_structure": "an ordered model of a disordered alloy, made by putting other elements into a structure from the Materials Project or the Crystallography Open Database and relaxing it with the learned potential PET-OMat"}, "ground_state": {"method": "r²SCAN", "program": "our DFT code", "energy_above_hull_meV_per_atom": 2, "magnetic_order": "none"}, "notes_on_the_results": {"notes": ["Charges from +1 to −1 were calculated, in a supercell of 80 atoms whose images lie 10.3 Å apart. There, at one mean-value k-point, away from Γ, VASP relaxed 23 defect structures with PBEsol, and then, with r²SCAN, the best at each charge that the defect held. A relaxation stops, often at its first step in the second functional, once it is predicted to gain under 4 meV more in the first or 8 meV in the second, and that gain is counted. One that runs out of steps may have up to 50 meV left. The size correction (after Kumagai and Oba) uses a static permittivity of 29 to 41 by axis. Each of two sites of O had its own search through the charges. The numbers here are for the site O1, on which the defect costs least in r²SCAN, to within 0.05 eV, at a charge of 0.", "Aligned by the mean electrostatic potential, HSE06's valence-band top lies 0.72 eV below r²SCAN's, and its conduction-band bottom 0.34 eV above r²SCAN's, whose gap is 4.03 eV with the supercell's settings. These values leave out spin–orbit coupling, which narrows the ground state's gap by 0.07 eV. Unless it is said below, a deep level stays put while those edges move, so its depth changes by that edge's shift.", "The formation energies and levels are from single points in our DFT code with r²SCAN, at the same k-point, on the structures that VASP relaxed: the perfect cell's and the defect's at a charge of +1, and also as the trapped electron distorts it. The elements' energies are our DFT code's too, as the chemical potentials are. The structures, the spins, the orbitals that decide which states count, the changes in the larger supercell and the relaxation that follows a capture are VASP's. So are r²SCAN's own gap and band edges above, and the energy by which the perfect crystal traps a carrier, which therefore compares only roughly with the energies here. Any other structure's energy is VASP's, plus the two codes' difference at the nearest of those charges.", "With r²SCAN, VASP also relaxed the states that are stable or nearly so in a larger supercell, of 190 atoms whose images lie 13.7 Å apart, and corrected them likewise. That changed their energies by −0.02 eV at +1 and +0.05 eV at 0 with the electron trapped. The results include those changes, while the structures, the relaxation that follows a capture and any other state's energy are the first cell's. Counting from the valence-band top, the first cell alone gave (+1/0) at 4.36 eV.", "At the level (+1/0) the electron is localised on a single Nb (one with 6 O neighbours). Its energy is taken from the orbital that it fills, in the distorted cell with that orbital empty, since r²SCAN would spread it out, and moves with the conduction-band bottom from r²SCAN to HSE06. It isn't known whether the defect can turn negative, since no starting structure put a second electron into the first one's distortion.", "At a charge of +1, it has 2 Li at 2.06 to 2.35 Å, 1 Ta at 2.10 Å and 1 Nb at 2.28 Å, where O had 1 Ta at 1.90 Å, 2 Li at 2.03 to 2.24 Å and 1 Nb at 2.11 Å. At a charge of 0 the defect has the localised electron. 69% of its orbital is on one Nb. The Nb's 6 bonds to O, of 1.90 to 2.11 Å, lengthen by between 0.01 and 0.10 Å.", "These energies put the crystal 2 meV per atom above its competing phases of other formulas, which is within the functional's error, so it is taken as level with them, which narrows the chemical potentials' range or fixes them.", "At a charge of 0 the defect can capture a hole from the valence-band top, which frees 4.43 eV. The atoms then move, by 1.4 amu^½ Å in mass-weighted distance, and give 0.75 eV to phonons, so the emission peaks at 3.68 eV. Of that relaxation, 0.36 eV is the correction for the cell's size, mostly for the ions' polarisation beyond it. The motion and its forces are only those within the cell. By the forces that set off that motion, the phonons' mean energy is 93 meV, and so the Huang–Rhys factor is 8.1. That makes the band 0.62 eV wide at half its height in the cold, and 0.64 eV at 300 K. The two states' parabolas cross 4.5 eV up, which is the classical barrier to capture without light. Any error in HSE06's gap passes into these energies. Stiff modes rule the phonons' mean energy, so the Huang–Rhys factor is a lower bound. The hole is taken from its band's edge, though by this method it first traps itself in this crystal, by 0.75 eV, which would lower the zero-phonon line by as much. In our tests in GaN, this method's emission peaks were 0.15 to 0.9 eV too low.", "At a charge of −1 the extra electrons spread widely from each of the search's usual starting structures that settled in PBEsol, whose conduction band lies too low. So four distorted starting structures were relaxed again at a k-point where that band lies 0.23 eV higher. None gave a settled structure with those electrons localised in the gap. A DX centre isn't ruled out.", "The levels on the other site are only for information, and are from r²SCAN's energies in the first supercell, counted from HSE06's valence-band top. On O2 it costs 0.02 eV more in mid-gap, and has (+1/0) at 4.32 eV.", "By this method an electron also traps itself in the perfect crystal, by 0.50 eV, so no more than the rest of its depth binds it to the defect.", "F₂ and O₂ are taken as no richer than at 1000 K and 1 bar, and all else is at 0 K. With the Fermi level less than 3.48 eV above the valence-band top its energy is below zero, so it would form until it had pushed the Fermi level back.", "Only the nearest neighbours are listed, so longer bonds may be left out. An element's sites are numbered in the order in which the structure lists them. In such a compound of Nb and Ta, HSE06's gap may be too wide as well as too narrow, and the levels' depths err with it. The edges' error also passes into the formation energies of charged states, and of those with a shallow or localised carrier."]}, "run_times": {"this_property": ["Our DFT code, r²SCAN single point, 4 runs: from 5 s (10 atoms, 98 k-points) to 25 s (80 atoms, 1 k-point) on 4 vCPUs, summing to 76 s.", "Our DFT code, HSE06 single point with band energies (10 atoms, 4×4×4 k-mesh, bands at 6 k-points): 18 s on 16 vCPUs (AMD EPYC).", "Our DFT code, r²SCAN single point with band energies, 2 runs (10 atoms, 6×6×6 k-mesh): 12 s (bands at 4 k-points) and 20 s (bands at 18 k-points) on 4 vCPUs (Intel Xeon).", "Our DFT code, r²SCAN DFPT Γ-point phonons, permittivity and Born charges with their ground state (10 atoms, 98 k-points, further k-points of its own for the field's response): 14 s on 16 vCPUs (AMD EPYC).", "pydefect, finite-size charge corrections, 32 runs: 2 to 3 s each on 4 vCPUs (AMD EPYC), summing to 72 s.", "Its runs, timed or not, include those on the perfect crystal, and any on an element, but not those behind its hull of competing phases."]}}